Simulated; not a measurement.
{"formula": "Sn6TeSe2S3", "space_group": "C2/m", "property": "orbital make-up of the electronic states", "method": {"name": "r²SCAN+rVV10, with Löwdin's projections of the states", "program": "our DFT code", "known_error": "In our tests on 61 crystals, our DFT code and VASP agreed within 0.05 eV on a centre and 1 point on a share nine times in ten, but another choice of orbitals often changes a share by 10 to 60% of itself, and typically moves a centre by 0.1 eV, or by 0.3 for an early metal's d and 0.7 for a metal's p."}, "notes": ["Our DFT code projects the states on free atoms' orbitals, made orthogonal by Löwdin's method, and our own script averages over energy, so counts and shares are approximate.", "A shell's centre is the mean energy of the middle 80% of its filled states, over all its element's atoms, and its marks are the means around their 10% and 90% points. Its count includes its share of the bonds, so a formally empty shell has one too.", "Energies are from the Fermi level, and states are counted down to −17 eV. A shell may have gaps between its marks, so its centre is a mean and needn't be a level. Weight in a distant band can pull a mark far out, and the centre too.", "Densities of states are of both spins, and are converged to about 5%, except beside narrow peaks and in dips. Those at the Fermi level are averaged over about 0.1 eV, so beside a steep edge they take in its tail.", "The rest of the states lies in shells that aren't named, such as most elements' outer s, or in no orbital, as between the atoms.", "These states are calculated without spin–orbit coupling, which would split Se 4p, Sn 5p and Te 5p."], "caution": "The crystal's structure or ground state is in some doubt; see the notes after the results.", "structure": {"cell": {"a": 18.108, "b": 4.148, "c": 8.672, "beta": 99.57}, "sites": [["Sn", "4i", 0.1618, 0, 0.5805], ["Sn", "4i", 0.1778, 0, 0.0723], ["Sn", "4i", 0.5019, 0, 0.2712], ["Te", "2a", 0, 0, 0], ["Se", "4i", 0.3236, 0, 0.7163], ["S", "2c", 0, 0, 0.5], ["S", "4i", 0.3522, 0, 0.228]], "relaxed_in": "r²SCAN+rVV10", "starting_structure": "a calculated one from the Alexandria database"}, "values": {"filled_shells": {"Sn 5s": {"electrons_per_atom": 1.8, "centre_eV": -6.36, "lower_mark_eV": -9.6, "upper_mark_eV": -1.4}, "Sn 5p": {"electrons_per_atom": 1.8, "centre_eV": null, "lower_mark_eV": null, "upper_mark_eV": -1.5}, "Te 5s": {"electrons_per_atom": 1.8, "centre_eV": -11.75, "lower_mark_eV": -12.2, "upper_mark_eV": -8.0}, "Te 5p": {"electrons_per_atom": 4.3, "centre_eV": -3.2, "lower_mark_eV": -6.8, "upper_mark_eV": -1.3}, "Se 4p": {"electrons_per_atom": 4.5, "centre_eV": -3.56, "lower_mark_eV": -6.9, "upper_mark_eV": -1.5}, "S 3p": {"electrons_per_atom": 4.6, "centre_eV": -3.86, "lower_mark_eV": -7.2, "upper_mark_eV": -1.5}}, "states_at_the_fermi_level_per_eV_per_atom": 0.032, "mean_states_per_eV_per_atom_in_ranges_from_the_fermi_level": {"−1.5 to 0 eV": 0.28, "−0.3 to 0 eV": 0.038, "0 to 0.3 eV": 0.048, "0 to 1.5 eV": 0.32}, "shares_at_the_fermi_level_percent": {"Sn 5p": 46, "Sn 5s": 17, "S 3p": 13, "Te 5p": 7, "Se 4p": 7, "Te 5s": 1, "the rest": 9}, "states_at_the_fermi_level_per_eV_per_atom_of_its_element": {"Sn 5s": 0.011, "Sn 5p": 0.029, "Te 5s": 0.005, "Te 5p": 0.029, "Se 4p": 0.014, "S 3p": 0.017}}, "ground_state": {"method": "r²SCAN+rVV10", "program": "our DFT code", "energy_above_hull_meV_per_atom": 65, "magnetic_order": "none"}, "notes_on_the_results": {"notes": ["Part of Sn 5p lies far down, among the s bands, which pull its lower mark down to −12.9 eV, and can pull its centre too, which comes out at −4.69 eV, so neither is given as a value.", "Within 1.5 eV of the Fermi level the density of states, per eV and atom and averaged over about 0.1 eV, is highest (0.56) at the upper end of that range. Within 1.5 eV of the Fermi level it is lowest (0.023) at −0.05 eV.", "The remaining notes are on the crystal's structure and ground state.", "The ground state's bands, in r²SCAN+rVV10, touch or overlap only slightly, and that functional can close a real gap."]}, "run_times": {"this_property": ["Our DFT code, r²SCAN+rVV10 single point with density of states (12 atoms, 324 k-points, 2,048-point k-mesh for the density of states): 2.0 min on 16 vCPUs (AMD EPYC)."]}}